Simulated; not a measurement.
{"step": "CH2C(CH)N* → CH2CN* + CH*", "face": "η₂-CuAl(001)", "about": "Part of a network of reactions for the thermal atomic layer deposition of CuAl on itself. The slab was cut from the crystal at rev-vdW-DF2's lattice (a = 12.064, b = 4.085, c = 6.914 Å), and is 11.3 Å thick, with its lowest 70% of atoms held and Al and Cu outermost. That cell is monoclinic, with β = 124.9°. In rev-vdW-DF2 it had the lowest surface energy of 43 endings of 6 low-index faces that aren't polar, each in its smallest cell, at chemical potentials midway between those of the film's equilibria with its two neighbouring solids. In rev-vdW-DF2's tests of this slab with Cl, CO and an adatom, a finer k-mesh than the energies' moved an energy of adsorption by up to 0.02 eV (1.6%), a wider cell (where the site was the same) by 0.01 eV (1.1%), and more held layers by 0.05 eV (3.6%), where the percentages are of those energies' mean size. The film is taken to be this form of the crystal, though it may grow in another, or be amorphous.", "method": "Plane-wave PAW DFT in our DFT code. rev-vdW-DF2 made the structures and vibrations, from starts that learned potentials proposed, and r²SCAN+rVV10, optB88-vdW and RPBE are single points on those structures. optB88-vdW is close kin to rev-vdW-DF2, so their agreement shows little, and RPBE has no dispersion, so it binds large fragments too weakly. A star marks what is adsorbed. Each fragment is alone in its cell on a clean face, where a film that grows is crowded and rough. Energies are electronic, with no zero-point energy unless they say so. The slab is Al60Cu55, with its lowest 80 atoms held, in a cell of 1.23 nm² by 27.5 Å, with a dipole correction. Its k-mesh is 2×2 shifted for structures and 3×3 shifted for energies, which are extrapolated from a Gaussian smearing of 0.2 eV. Each energy had a search for lower electronic states. rev-vdW-DF2's also tested for a magnet, and the other methods have spin only where it found one. Wavenumbers are with the slab held still, so by the reduced mass the stretch of a bond to one of its atoms is too low, by up to about half where that atom is much the lighter. Reactants and products are each at their lowest found, and apart, from runs that aren't among those timed here. Atoms count as bonded within 1.22 times the sum of their covalent radii plus 0.1 Å, and hollows of different stacking aren't told apart.", "search": "The learned potential PET-MAD began 18 scans and 40 guesses with the bonds half made, and refined the lowest, which it also tried at 24 other places. Another learned potential climbed from 32 copies of the lowest tops. DFT tried 1 of the lowest paths, and a lower one may exist. Moves between sites and conformers are taken to be faster than the step. One calculator jumped between all these structures, which is the likely cause of any warning on its trajectory's energy.", "known_errors": ["Against 15 barriers of small molecules on Ru, Rh, Ir and NiAl, derived from measurements (three are those of functionals that match molecular beams, one of them RPBE), the mean absolute error was 0.41 eV (46% of the mean size) in rev-vdW-DF2, 0.50 (55%) in r²SCAN+rVV10, 0.35 (39%) in optB88-vdW and 0.16 (18%) in RPBE. On average rev-vdW-DF2 put the 7 from the gas 0.56 eV (77%) too low, the 5 splittings on the surface 0.29 eV (31%) too low and the 3 recombinations 0.28 eV (22%) too high. In rev-vdW-DF2, 29 differences between them of over 0.2 eV (0.87 on average) were 58% off, and 86% had the right sign. So rev-vdW-DF2 missed our pass mark (0.2 eV and 25%, with differences under 50% off and 85% right in sign). RPBE met it. Trends between faces are barely tested. No measured case had a halogen, a precursor or a large ligand, or was on Mo or a silicide.", "A random 162 steps were searched again on PET-MAD alone, about three times as hard and from another seed. In rev-vdW-DF2 its top was over 0.1 eV lower (about 14% of a typical barrier) in 24, and that much higher in 11. Only 10 of the lower ones were converged saddles that lead to the products, and those were at most 0.5 eV lower.", "As a test of the program alone, VASP made r²SCAN+rVV10 single points on the same structures for 1099 steps of smaller fragments without spin. Its barriers differed from our DFT code's by a mean 0.004 eV (0.6% of their mean size), and by at most 0.03."], "outcome": "The top is a saddle that was converged on DFT's forces, with a negative curvature along its mode. DFT relaxations from its two sides gave the structures before and after it. Those could stop at 0.05 eV/Å, so either may be a shelf and no true minimum.", "top_above_the_reactants_eV": {"rev-vdW-DF2": 1.42, "r²SCAN+rVV10": 1.35, "optB88-vdW": 1.42, "RPBE": 1.4, "range": "0.07 eV, 5% of their mean size (0.07 eV without RPBE)"}, "reaction_energy_eV": {"rev-vdW-DF2": -0.06, "r²SCAN+rVV10": -0.32, "optB88-vdW": -0.08, "RPBE": -0.31, "range": "0.26 eV, 135% of their mean size (0.26 eV without RPBE)", "signs": "agree"}, "rates": {"about": "By transition-state theory, at kT/h over the highest in free energy of the top and the two sides, with no tunnelling, diffusion or count of equivalent paths. Where two fragments meet, a constant is per site, and is to be multiplied by both coverages. The adsorbate's atoms vibrate harmonically on a rigid slab, with imaginary modes and those under 50 cm⁻¹ raised to that, which understates the entropy of what is loosely bound.", "°C": [200, 300, 400], "forward": {"rev-vdW-DF2_zero_point_change_to_the_top_eV": -0.11, "rev-vdW-DF2_prefactor_over_the_top_at_300_°C_per_s": "2.7e+13", "log10_rate_constant_per_s": {"rev-vdW-DF2": [-0.6, 1.9, 3.7], "r²SCAN+rVV10": [0.1, 2.6, 4.3], "optB88-vdW": [-0.6, 1.9, 3.7], "RPBE": [-0.5, 2.1, 3.8], "range": [0.7, 0.7, 0.6], "range_without_RPBE": [0.7, 0.7, 0.6]}}, "backward": {"rev-vdW-DF2_zero_point_change_to_the_top_eV": -0.04, "rev-vdW-DF2_prefactor_over_the_top_at_300_°C_per_s": "2.4e+12", "log10_rate_constant_per_s": {"rev-vdW-DF2": [-2.9, -0.2, 1.7], "r²SCAN+rVV10": [-5.0, -1.9, 0.2], "optB88-vdW": [-3.1, -0.4, 1.5], "RPBE": [-5.4, -2.3, -0.1], "range": [2.5, 2.1, 1.8], "range_without_RPBE": [2.1, 1.7, 1.5]}}}, "in_rev-vdW-DF2": {"apart": {"CH2C(CH)N*": "C to 1 Al and 1 Cu; C to 1 Al (×2); N to 2 Al", "CH2CN*": "C to 1 Al; N to 1 Al", "CH*": "C to 2 Al and 2 Cu"}, "along_the_path": {"before": {"eV_against_the_top_on_the_structures_mesh": -1.41, "parting_C1–C3_Å": 1.47, "bonded": "C to 1 Al and 1 Cu; C to 1 Al (×2); N to 2 Al"}, "top": {"eV_against_the_top_on_the_structures_mesh": 0.0, "parting_C1–C3_Å": 2.23, "bonded": "C to 2 Al and 1 Cu; C to 1 Al (×2); N to 2 Al"}, "after": {"eV_against_the_top_on_the_structures_mesh": -1.31, "parting_C1–C3_Å": 3.58, "bonded": "C to 2 Al and 2 Cu; C to 1 Al; N to 1 Al"}}, "at_the_top": {"bonds_to_the_slab_Å": {"C1–Al(s)": [1.96, 2.12], "C1–Cu(s)": [2.03], "C3–Al(s)": [2.42], "C4–Al(s)": [2.14], "N7–Al(s)": [1.99, 1.99]}, "own_bonds_Å": {"C1–H2": 1.1, "C3–C4": 1.42, "C4–H5": 1.09, "C4–H6": 1.1, "C3–N7": 1.27}, "bader_charge_e": -2.85, "bader_charges_e": {"C1": -1.43, "H2": 0.04, "C3": 0.61, "C4": -0.45, "H5": 0.05, "H6": 0.04, "N7": -1.71}, "work_function_eV": {"clean": 4.09, "with_it": 3.96}, "d_band_centre_of_the_bonded_atoms_when_clean_eV": -3.45, "largest_move_of_a_slab_atom_Å": 0.66, "wavenumbers_cm-1": "377i 142 191 238 325 332 408 466 512 568 670 692 744 863 993 1019 1377 1568 2941 2992 3066", "structure_Å": "C1 0.00 0.00 1.16; H2 -0.35 -0.13 2.19; C3 2.03 0.71 1.77; C4 3.03 -0.23 2.15; H5 2.68 -1.17 2.59; H6 3.84 0.24 2.73; N7 2.03 1.93 1.43; Al(s) -1.27 -1.22 -0.03; Cu(s) 1.15 -1.04 -0.16; Al(s) 0.38 1.72 0.32; Al(s) 3.64 -0.80 0.18; Al(s) 3.30 2.80 0.17"}}, "doubts": ["Some of these results are doubtful; see the notes after them."], "notes_on_the_results": {"doubts": ["CH2C(CH)N* moves an atom of the slab by 0.76 Å, so it doesn't simply lie on the face as that was cut."]}, "run_times": ["a search for a fragment's poses with the learned potential PET-MAD (122 atoms): 843 s on 16 vCPUs (Intel Xeon).", "a search for a step's saddles with the learned potential PET-MAD (122 atoms): 587 s on 16 vCPUs (AMD EPYC).", "rev-vdW-DF2 search for a saddle and its ends in our DFT code, with the learned potential PET-MAD choosing the steps (122 atoms): 910 s on 16 vCPUs (AMD EPYC).", "rev-vdW-DF2 relaxation of a slab in our DFT code (115 atoms): 109 s on 16 vCPUs (Intel Xeon).", "rev-vdW-DF2 single point on a slab in our DFT code, with a search for lower electronic states, 3 runs (115 to 122 atoms): 61 to 810 s each on 16 vCPUs (Intel Xeon).", "r²SCAN+rVV10 single point on a slab in our DFT code, with a search for lower electronic states, 2 runs (115 to 122 atoms): 171 to 284 s each on 16 vCPUs (AMD EPYC).", "optB88-vdW single point on a slab in our DFT code, with a search for lower electronic states, 2 runs (115 to 122 atoms): 233 to 266 s each on 16 vCPUs (AMD EPYC, Intel Xeon).", "RPBE single point on a slab in our DFT code, with a search for lower electronic states, 2 runs (115 to 122 atoms): 43 to 70 s each on 16 vCPUs (AMD EPYC).", "searches for saddles and their ends with a learned potential, and not DFT (122 atoms): 12 s on one shared H100.", "rev-vdW-DF2 force constants of an adsorbate by finite differences in our DFT code, 2 runs (122 atoms): 738 to 1,030 s each on 16 vCPUs (Intel Xeon)."]}